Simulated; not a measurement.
{"formula": "Cu2O", "space_group": "Pn-3m", "property": "point defect", "of": {"defect": "Mg on Cu's site"}, "method": {"name": "HSE06 supercell at one k-point, with the atoms relaxed from where r²SCAN left them after a search in PBEsol, and corrected for its size, with r²SCAN's changes of energy in a larger supercell of 120 atoms", "program": "VASP 6.6.1, with our DFT code for the band gap and the permittivities, and pydefect 0.10.1 for the correction", "known_error": "Twenty donors' levels were 0.13 eV from measured ones on average, but the eight deeper than 0.1 eV were 0.3 off and the worst 1.2; those tests had no larger supercell and no relaxation in the hybrid."}, "notes": ["Charges from +1 to −1 were calculated, in a supercell of 54 atoms whose images lie 9.5 Å apart. There, at one mean-value k-point, away from Γ, VASP relaxed seven defect structures with PBEsol, and then, with r²SCAN, the best at each charge that the defect held. A relaxation stops, often at its first step in the second functional, once it is predicted to gain under 4 meV more in the first or 8 meV in the second, and that gain is counted. One that runs out of steps may have up to 50 meV left. The size correction (after Kumagai and Oba) uses a static permittivity of 9.2.", "Only the nearest neighbours are listed, so longer bonds may be left out.", "The remaining notes are on the crystal's structure and ground state.", "r²SCAN binds monovalent Cu in oxides too weakly against divalent Cu and the metal, by about 0.1 eV for each Cu atom in our test against measurement. So it makes Cu₂O unstable against CuO and Cu, though the real one is stable.", "r²SCAN puts Cu's and Ag's filled d levels too high, so such a compound's gap is typically 0.8 to 1.5 eV too narrow, and can close."], "caution": "Some of these results are doubtful; see the notes after them.", "values": {"host_band_gap_eV": 2.03, "stable_charges": [1, 0], "transition_levels": [{"charges": "+1/0", "above_valence_band_eV": null, "below_conduction_band_eV": null}]}, "structure": {"origin_choice": 2, "cell": {"a": 4.246}, "sites": [["Cu", "4b", 0, 0, 0], ["O", "2a", 0.25, 0.25, 0.25]], "relaxed_in": "r²SCAN", "starting_structure": "a measured one from the Crystallography Open Database"}, "ground_state": {"method": "r²SCAN", "program": "our DFT code", "energy_above_hull_meV_per_atom": 27, "magnetic_order": "none"}, "notes_on_the_results": {"notes": ["VASP then relaxed the perfect cell and three of the defect's structures in HSE06, on the same lattice. The perfect cell's atoms hardly moved. The valence-band top is the perfect cell's highest level, moved by r²SCAN's step from its k-point to the true top, and the gap of 2.0 eV is HSE06's by our DFT code.", "A carrier that is widely spread in r²SCAN isn't shown to be localised in the hybrid. In so small a cell its exchange with itself and the size correction then make its level too deep, so that isn't settled.", "With r²SCAN, VASP also relaxed the states that are stable or nearly so in a larger supercell, of 120 atoms whose images lie 12.7 Å apart, and corrected them likewise. That changed their energies by +0.01 eV at +1 and −0.06 eV at 0. HSE06 wasn't run in that cell, and its energies at those charges are given the same changes.", "As the Fermi level rises through the gap, the defect's charge goes from +1 to 0. (+1/0) isn't settled, and came out 1.60 eV above the valence-band top and 0.43 eV below the conduction-band bottom. No negative state was found to be stable in the gap (though the crossing (0/−1) lies only 0.35 eV inside the conduction band).", "Counting from the valence-band top, the study from r²SCAN's energies, in the same gap, has (+1/0) shallow, about 0.15 eV from the conduction-band bottom by a hydrogen-like model.", "At a charge of +1, it has 2 O at 1.87 Å, where Cu had 2 O at 1.84 Å. At a charge of 0, with one unpaired electron and 51% of the atoms' spin on six Cu and one Mg, it has 2 O at 1.90 Å, where Cu had 2 O at 1.84 Å.", "The defect's own relaxation in HSE06 gained 0.02 eV at +1, 0.01 eV at 0 and 0.03 eV at −1.", "The following capture's numbers are only for information, and aren't settled, since its level isn't. At a charge of 0 the defect can capture a hole from the valence-band top, which frees 1.60 eV. The atoms then move, by 0.7 amu^½ Å in mass-weighted distance, and give 0.06 eV to phonons, so the emission peaks at 1.54 eV. They relax too little within the cell for the phonons' energy to be told from noise, but by a classical estimate the band is 0.13 eV wide at half its height at 300 K. As it came, that energy is 60 meV, for a Huang–Rhys factor of 1.0, which is only for information. The two states' parabolas cross 10.0 eV up, which is the classical barrier to capture without light. Any error in HSE06's gap passes into these energies."]}, "run_times": {"this_property": ["Our DFT code, r²SCAN single point (6 atoms, 108 k-points): 4 s on 4 vCPUs (AMD EPYC).", "Our DFT code, HSE06 single point (6 atoms, 256 k-points): 11 s on 16 vCPUs (AMD EPYC).", "Our DFT code, r²SCAN single point with band energies (6 atoms, 256 k-points, bands at 4 k-points): 6 s on 4 vCPUs (AMD EPYC).", "Our DFT code, r²SCAN DFPT Γ-point phonons, permittivity and Born charges with their ground state (6 atoms, 500 k-points, 500-point k-mesh for the density and further k-points of its own for the field's response): 13 s on 16 vCPUs (AMD EPYC).", "pydefect, finite-size charge corrections, 12 runs: 2 s each on 4 vCPUs, summing to 24 s.", "Its runs, timed or not, include those on the perfect crystal, and the semilocal search for the defect's structures."]}}